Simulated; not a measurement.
{"formula": "Cd8Te7Se", "space_group": "F-43m", "property": "core-level binding energy in X-ray photoemission", "of": {"line": "Se 3d5/2"}, "method": {"name": "HSE06 without the valence electrons' spin–orbit coupling, with a core electron taken out of one atom in a supercell of 64 atoms, and the valence electrons relaxed (ΔSCF)", "program": "dft", "known_error": "In our tests without moments, this calculation in HSE06 put 15 measured lines of elements past Ti too low by 0.4 to 2.8 eV, so only differences between one element's crystals should be set against measurements."}, "notes": ["The hole leaves the supercell charged. The DFT code adds 0.21 eV for its periodic images, with the electrons' permittivity of 7.4 that it gives in r²SCAN.", "Counted from the valence band's top, an energy tells as much of that top as of the atom's charge, and a spectrum that is counted from the Fermi level would lie higher.", "If the valence band's top is mainly of the p states of Te, spin–orbit coupling would raise it, and the energy with it, by tenths of an eV.", "The energies are the calculation's own, with no measured line to set their scale. In the supercell, the DFT code's search for a lower state of the electrons was off. Satellites, vibrations and surfaces are left out.", "The remaining notes are on the crystal's structure and ground state.", "Without spin–orbit coupling, a narrow gap in r²SCAN+rVV10 of a compound of Sb, Te, Hg or Tl can be too wide as well as too narrow.", "With spin–orbit coupling a gap in r²SCAN+rVV10 is usually too narrow, so it needn't be nearer the real one than the gap without."], "caution": "The crystal's structure or ground state is in some doubt; see the notes after the results.", "values": {"binding_energy_from_the_valence_band_top_eV": 52.7, "counted_from": "the valence band's top"}, "structure": {"cell": {"a": 12.931}, "sites": [["Cd", "16e", 0.1254, 0.1254, 0.1254], ["Cd", "16e", 0.6201, 0.6201, 0.6201], ["Te", "4a", 0, 0, 0], ["Te", "24g", 0.5011, 0.25, 0.25], ["Se", "4b", 0.5, 0.5, 0.5]], "relaxed_in": "r²SCAN+rVV10", "starting_structure": "an ordered model of a disordered alloy, made by putting other elements into a structure from the Materials Project or the Crystallography Open Database and relaxing it with the learned potential PET-OMat"}, "ground_state": {"method": "r²SCAN+rVV10", "program": "dft", "energy_above_hull_meV_per_atom": 7, "magnetic_order": "none"}, "notes_on_the_results": {"notes": ["The same calculation in plain r²SCAN gives 53.91 eV. Part of that difference is the core's own, and alike in all of the element's crystals.", "The remaining notes are on the crystal's structure and ground state.", "The ground state's band edges weren't searched for again with spin–orbit coupling, so its gap with that may be too wide."]}, "run_times": {"this_property": ["HSE06 single point (16 atoms, 16 k-points): 26 s on 16 vCPUs (AMD EPYC).", "r²SCAN DFPT permittivity and Born charges with their ground state (16 atoms, 4×4×4 k-mesh, 6×6×6 k-mesh for the density and further k-points of its own for the field's response): 2.4 min on 16 vCPUs (AMD EPYC).", "pydefect, image-charge correction: 2 s on 4 vCPUs (AMD EPYC).", "HSE06 ΔSCF core-level binding energy from a ground state and a spin-polarised core-hole run (64 atoms, 4 k-points): 33 min on 32 vCPUs (Intel Xeon).", "r²SCAN+rVV10 single point (16 atoms, 16 k-points): 8 s on 4 vCPUs (AMD EPYC).", "r²SCAN single point (16 atoms, 16 k-points): 22 s on 4 vCPUs (Intel Xeon).", "r²SCAN ΔSCF core-level binding energy from a ground state and a spin-polarised core-hole run (64 atoms, 4 k-points): 1.8 min on 16 vCPUs (AMD EPYC).", "Together these used 19 vCPU-hours."]}}